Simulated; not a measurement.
{"material": "amorphous SiO₂/largely crystalline HfO₂ with an oxide layer of 75% Ga and 25% Be", "family": "dipole layers between amorphous silica and largely crystalline hafnia", "design": {"dopant": "Be", "codopant": "Ga", "share": 75}, "added_cations_1e14_per_cm2": {"Be": 1.81, "Ga": 5.44}, "method": "Learned potentials made this structure. NEP89 quenched the two films, and PET-MAD relaxed them, and then, with every mass set to 25 u, melted the middle of the stack at 5000 K, held it at 3200 K for 4.5 ps, cooled it to 1400 K in 9 ps and then to 100 K, and relaxed it. r²SCAN at 500 eV (PAW, Γ point, dipole correction) then relaxed it for up to 12 steps, towards 0.12 eV/Å. Atoms tagged 0 stayed where the potentials put them, and those tagged 2 moved as one body. The undoped stacks' and crystalline oxides' values were calculated beforehand in the DFT code, with the same PAW files. A threshold shift is the vacuum step of a blank, which is the same stack with a layer of HfO₂, less this stack's.", "check_against_measurements": "This method missed its check: for six elements, differences between mean shifts were 0.32 V off, where 0.25 was allowed and predicting no change gives 0.44. That supports a large change's direction, and not its size. The other quantities are unchecked. No measured shift was compared for Be. No measured shift was compared for Ga.", "limits": "There is no silicon channel, gate metal or fixed charge, and the layer was put at the interface by hand. The potentials have no explicit long-range electrostatics. PET-MAD's energies favour large dipoles more than r²SCAN's do, so it probably exaggerates differences between layers. The slab's free faces can set its gap. The melt's height is fixed by an assumed volume for each oxide, which the added thickness mostly repeats.", "note": "This is one small glass. Its step scatters from glass to glass by 0.6 to 1.2 V, depending on the layer, so only the mean of many is a prediction. A state's shares are as the DFT code divides it among the atoms, and another division would give other shares.", "zero_of_the_shifts": "The blank only adds HfO₂ to HfO₂, which should shift nothing, yet its vacuum step lies 0.26 ± 0.05 V from that of the stack with no layer, for an unknown cause. So the zero of these shifts is unsure by about that much, and those from the blank were mostly more negative than the measured ones.", "threshold_shift_of_all_cells_V": {"mean": 0.163, "standard_error": 0.08, "cells": 128, "mean_from_the_stack_with_no_layer": 0.428}, "r2SCAN": {"vacuum_step_hafnia_less_silica_eV": -1.648, "slab_gap_eV": 4.32, "highest_filled_state_shares": {"O": 0.95, "Si": 0.01, "Hf": 0.0, "Ga": 0.04, "Be": 0.0}, "lowest_empty_state_shares": {"O": 0.38, "Si": 0.0, "Hf": 0.61, "Ga": 0.0, "Be": 0.0}, "threshold_shift_V": 0.266, "largest_force_left_eV_per_angstrom": 0.443, "dopants": {"Be": {"effective_coordination_number": 3.41, "oxygen_bond_angstrom": 1.597, "share_of_its_oxygens_on_Si": 0.29, "share_of_its_oxygens_on_Hf": 0.86}, "Ga": {"effective_coordination_number": 3.8, "oxygen_bond_angstrom": 1.834, "share_of_its_oxygens_on_Si": 0.4, "share_of_its_oxygens_on_Hf": 0.65}}, "Si_O_Si_bridges": 40, "oxygens_on_one_Si": 16, "O_O_bonds": 0}, "structure_from_the_learned_potentials": {"cell_angstrom": [10.5, 10.5, 28.0], "elements": "O O O O O O O O Si O Si O O O Si O Si O O Si O Si O O Si Si Si O O O Si O O O Si O Si O O O Si O O O O O O O O Si Si Si Si O Si O O O O Si O O Si O Si O Si O O O Si Si Hf O O Hf Hf O O O O Hf O O O O O Hf O Hf O O O O Hf O O Hf O Hf O Hf O O O O O O Hf O O O O Hf Hf Hf O Hf O O Hf O O O Hf O Hf O O O Hf Hf O O Hf O Hf O O O Hf O Hf O O Ga O O O O Ga O Ga O Ga Be O O Be Ga O Ga O", "tags": "0010101011011011001010000001111001010101011010001010001011110011101010112121222212122121111211212112121222112222121121221121221221221121111212111111111111111111111", "positions_angstrom": [[5.346, 7.885, 5.324], [6.791, 5.822, 5.725], [6.829, 0.166, 10.487], [0.037, 2.566, 6.54], [6.254, 9.214, 17.477], [3.437, 4.273, 7.959], [9.101, 7.137, 11.049], [1.665, 0.792, 5.572], [3.604, 9.501, 10.884], [9.208, 1.17, 9.792], [1.586, 2.216, 6.334], [7.259, 5.11, 9.714], [0.483, 8.634, 9.994], [2.336, 8.826, 7.07], [8.007, 0.223, 9.3], [1.874, 2.904, 9.998], [7.77, 0.373, 6.173], [4.191, 5.452, 5.701], [6.451, 6.219, 12.13], [1.474, 7.513, 7.547], [4.754, 5.055, 10.556], [8.383, 5.905, 5.994], [7.542, 0.557, 7.768], [5.347, 9.317, 7.521], [9.937, 8.491, 5.784], [5.214, 8.133, 8.635], [2.143, 9.734, 5.709], [3.137, 0.128, 14.134], [4.875, 9.49, 11.891], [4.043, 8.922, 9.454], [9.463, 8.63, 10.489], [5.153, 6.782, 7.72], [8.458, 3.424, 7.86], [0.992, 1.641, 12.075], [2.932, 2.97, 8.774], [2.944, 0.47, 10.802], [5.375, 6.476, 6.123], [7.159, 9.1, 12.872], [8.534, 5.994, 7.619], [2.617, 8.334, 11.446], [9.028, 3.075, 6.362], [0.543, 0.149, 16.58], [9.826, 4.921, 9.696], [8.937, 9.77, 5.874], [1.021, 6.281, 11.256], [9.098, 7.178, 5.248], [3.725, 9.862, 5.268], [1.899, 6.135, 6.767], [8.494, 9.148, 9.32], [8.52, 4.809, 8.73], [6.332, 10.195, 11.954], [2.922, 4.879, 6.528], [5.168, 9.394, 5.892], [10.449, 7.977, 7.239], [1.085, 6.498, 16.265], [0.84, 8.941, 5.005], [6.059, 7.469, 9.877], [8.921, 1.308, 15.477], [9.509, 9.649, 11.774], [2.338, 1.937, 11.264], [6.382, 10.398, 5.459], [2.355, 1.893, 7.721], [1.609, 7.559, 10.464], [4.364, 2.622, 9.525], [6.138, 5.962, 10.565], [8.192, 1.866, 5.665], [4.751, 3.436, 10.9], [2.261, 3.598, 5.736], [2.054, 7.07, 8.998], [8.988, 4.465, 5.51], [10.003, 5.734, 11.087], [9.38, 0.079, 16.357], [3.883, 2.418, 22.57], [8.877, 9.265, 15.579], [2.594, 4.171, 22.94], [7.688, 9.28, 18.914], [1.218, 4.17, 21.47], [0.096, 9.42, 21.173], [7.875, 5.913, 20.979], [7.87, 9.415, 20.979], [1.44, 0.574, 19.202], [3.88, 9.418, 22.57], [9.957, 2.157, 18.115], [5.349, 5.919, 21.172], [5.034, 7.668, 22.991], [6.784, 4.218, 19.344], [2.622, 9.418, 20.987], [9.26, 5.244, 14.25], [5.746, 0.93, 15.662], [3.077, 5.784, 18.774], [1.866, 7.904, 16.28], [7.84, 7.667, 22.931], [4.58, 2.418, 17.619], [7.308, 6.238, 17.084], [1.217, 7.671, 21.472], [1.41, 7.739, 19.265], [2.589, 0.668, 22.941], [9.21, 8.858, 13.706], [4.715, 5.51, 17.388], [3.886, 5.918, 22.568], [6.787, 0.754, 19.242], [6.469, 4.17, 21.465], [3.936, 7.681, 18.476], [10.28, 7.671, 22.995], [5.036, 4.169, 22.992], [2.592, 7.671, 22.943], [1.746, 2.451, 17.421], [1.492, 4.286, 19.345], [9.128, 9.418, 22.562], [2.625, 5.922, 20.986], [0.098, 2.421, 21.174], [5.344, 9.42, 21.175], [4.017, 0.477, 19.233], [9.13, 2.419, 22.563], [5.242, 0.502, 17.511], [2.798, 9.366, 18.829], [5.032, 0.67, 22.994], [3.031, 2.333, 18.95], [7.838, 0.671, 22.927], [10.278, 0.669, 22.991], [1.922, 9.704, 15.373], [2.031, 5.338, 16.971], [7.841, 4.172, 22.94], [8.834, 10.475, 17.863], [6.461, 0.67, 21.462], [7.872, 2.427, 20.979], [0.357, 3.986, 17.668], [0.101, 5.921, 21.179], [10.283, 4.168, 22.994], [5.566, 7.483, 15.024], [1.215, 0.67, 21.47], [9.13, 5.917, 22.565], [0.457, 6.13, 14.834], [3.411, 10.05, 16.965], [6.464, 7.67, 21.462], [8.383, 7.025, 13.998], [5.635, 7.28, 16.983], [9.17, 7.824, 19.031], [0.604, 9.156, 14.024], [2.624, 2.416, 20.988], [8.124, 6.037, 18.85], [5.346, 2.42, 21.174], [8.168, 2.515, 18.898], [9.246, 4.349, 18.899], [7.619, 3.767, 14.189], [5.5, 3.963, 18.006], [4.021, 4.123, 19.341], [9.628, 4.077, 15.928], [6.228, 3.204, 11.456], [10.395, 6.393, 17.43], [8.166, 2.888, 15.717], [6.648, 7.507, 19.36], [4.782, 0.677, 14.235], [5.995, 1.007, 12.908], [6.515, 7.358, 13.501], [0.07, 7.434, 18.582], [9.644, 4.846, 12.373], [3.575, 2.825, 11.94], [0.755, 1.23, 17.881], [9.862, 1.109, 11.502], [8.622, 1.501, 12.709], [7.235, 2.585, 12.77], [7.134, 2.927, 17.224]]}, "structure_after_r2SCAN": {"cell_angstrom": [10.5, 10.5, 28.0], "elements": "O O O O O O O O Si O Si O O O Si O Si O O Si O Si O O Si Si Si O O O Si O O O Si O Si O O O Si O O O O O O O O Si Si Si Si O Si O O O O Si O O Si O Si O Si O O O Si Si Hf O O Hf Hf O O O O Hf O O O O O Hf O Hf O O O O Hf O O Hf O Hf O Hf O O O O O O Hf O O O O Hf Hf Hf O Hf O O Hf O O O Hf O Hf O O O Hf Hf O O Hf O Hf O O O Hf O Hf O O Ga O O O O Ga O Ga O Ga Be O O Be Ga O Ga O", "tags": "0010101011011011001010000001111001010101011010001010001011110011101010112121222212122121111211212112121222112222121121221121221221221121111212111111111111111111111", "positions_angstrom": [[5.346, 7.885, 5.324], [6.791, 5.822, 5.725], [6.777, 0.161, 10.447], [0.037, 2.566, 6.54], [5.849, 9.695, 17.216], [3.437, 4.273, 7.959], [9.098, 7.199, 11.179], [1.665, 0.792, 5.572], [3.558, 9.495, 10.847], [9.16, 1.181, 9.845], [1.586, 2.216, 6.334], [7.272, 5.132, 9.738], [0.448, 8.63, 10.032], [2.336, 8.826, 7.07], [7.984, 0.231, 9.302], [1.93, 2.952, 10.044], [7.77, 0.373, 6.173], [4.191, 5.452, 5.701], [6.253, 6.236, 12.128], [1.474, 7.513, 7.547], [4.742, 4.962, 10.504], [8.383, 5.905, 5.994], [7.542, 0.557, 7.768], [5.347, 9.317, 7.521], [9.937, 8.491, 5.784], [5.214, 8.133, 8.635], [2.143, 9.734, 5.709], [2.888, 0.382, 13.862], [4.795, 9.562, 11.884], [4.025, 8.897, 9.44], [9.426, 8.673, 10.504], [5.153, 6.782, 7.72], [8.458, 3.424, 7.86], [0.997, 1.643, 12.064], [2.932, 2.97, 8.774], [2.862, 0.438, 10.685], [5.375, 6.476, 6.123], [7.118, 9.024, 12.727], [8.534, 5.994, 7.619], [2.598, 8.328, 11.437], [9.028, 3.075, 6.362], [0.102, 0.745, 16.167], [9.826, 4.986, 9.687], [8.937, 9.77, 5.874], [1.001, 6.282, 11.274], [9.098, 7.178, 5.248], [3.725, 9.862, 5.268], [1.899, 6.135, 6.767], [8.478, 9.152, 9.307], [8.52, 4.809, 8.73], [6.295, 10.166, 11.914], [2.922, 4.879, 6.528], [5.168, 9.394, 5.892], [10.449, 7.977, 7.239], [0.44, 7.072, 16.18], [0.84, 8.941, 5.005], [6.044, 7.46, 9.874], [7.958, 1.406, 15.75], [9.398, 9.695, 11.774], [2.338, 1.888, 11.25], [6.382, 10.398, 5.459], [2.355, 1.893, 7.721], [1.583, 7.554, 10.472], [4.364, 2.549, 9.471], [6.086, 5.942, 10.555], [8.192, 1.866, 5.665], [4.8, 3.347, 10.827], [2.261, 3.598, 5.736], [2.018, 7.071, 9.006], [8.988, 4.465, 5.51], [9.979, 5.766, 11.095], [8.995, 0.272, 16.152], [3.358, 2.876, 22.404], [8.73, 9.534, 15.157], [2.069, 4.629, 22.774], [7.247, 9.7, 18.729], [0.693, 4.628, 21.304], [-0.429, 9.878, 21.008], [7.35, 6.371, 20.814], [7.345, 9.873, 20.813], [0.957, 1.001, 18.98], [3.355, 9.876, 22.405], [9.375, 2.486, 17.979], [4.824, 6.377, 21.006], [4.509, 8.126, 22.825], [6.238, 4.707, 19.201], [2.097, 9.876, 20.822], [8.85, 5.314, 14.116], [5.091, 1.631, 15.405], [2.52, 6.245, 18.611], [1.24, 8.473, 16.301], [7.315, 8.125, 22.766], [4.14, 2.846, 17.537], [6.789, 6.7, 16.972], [0.692, 8.129, 21.306], [0.884, 8.181, 19.121], [2.064, 1.126, 22.776], [9.22, 8.575, 13.581], [4.146, 5.979, 17.208], [3.361, 6.376, 22.402], [6.474, 1.19, 18.962], [5.944, 4.628, 21.299], [3.424, 8.13, 18.341], [9.756, 8.129, 22.829], [4.511, 4.627, 22.827], [2.067, 8.129, 22.777], [1.245, 2.893, 17.299], [0.961, 4.761, 19.202], [8.604, 9.876, 22.397], [2.101, 6.38, 20.821], [-0.427, 2.879, 21.008], [4.82, 9.879, 21.009], [3.564, 0.871, 19.002], [8.605, 2.878, 22.398], [4.748, 0.936, 17.198], [2.282, 9.788, 18.625], [4.507, 1.128, 22.829], [2.562, 2.731, 18.804], [7.314, 1.129, 22.762], [9.754, 1.127, 22.826], [1.56, 10.16, 15.132], [1.366, 5.848, 16.814], [7.316, 4.63, 22.775], [8.813, 10.218, 17.659], [5.937, 1.128, 21.297], [7.347, 2.885, 20.814], [-0.14, 4.379, 17.558], [-0.424, 6.379, 21.013], [9.758, 4.626, 22.828], [5.107, 7.842, 14.866], [0.69, 1.128, 21.304], [8.605, 6.375, 22.4], [-0.192, 6.774, 14.7], [2.985, 10.444, 16.733], [5.939, 8.128, 21.296], [7.881, 6.993, 14.079], [5.144, 7.732, 16.836], [8.654, 8.164, 19.181], [0.557, 9.238, 13.753], [2.099, 2.874, 20.822], [7.644, 6.481, 18.718], [4.821, 2.879, 21.008], [7.618, 3.029, 18.749], [8.756, 4.779, 18.758], [7.286, 3.882, 14.012], [4.973, 4.461, 17.827], [3.473, 4.58, 19.159], [9.219, 4.293, 15.809], [6.293, 3.089, 11.285], [9.735, 6.96, 17.311], [7.664, 3.135, 15.647], [6.124, 7.997, 19.168], [4.46, 1.147, 13.837], [6.066, 0.985, 12.891], [6.183, 7.478, 13.451], [-0.51, 7.973, 18.492], [9.555, 4.883, 12.351], [3.688, 2.645, 11.947], [0.233, 1.659, 17.67], [9.834, 1.132, 11.555], [8.798, 1.773, 12.842], [7.228, 2.543, 12.687], [6.626, 3.543, 17.074]]}, "run_times": ["melt and quench of 2 cells with the learned potential PET-MAD, 64 runs (163 atoms): 2,956 to 6,486 s each on 4 vCPUs (AMD EPYC).", "r²SCAN relaxation, 128 runs (163 atoms): 114 to 1,093 s each on 16 vCPUs (AMD EPYC, Intel Xeon).", "HSE06 single point, 4 runs (163 atoms): 380 to 1,127 s each on 16 vCPUs (AMD EPYC, Intel Xeon)."]}